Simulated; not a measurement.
{"formula": "La3Ir2Sn4", "space_group": "C2/m", "property": "plasma frequency and Fermi velocity", "method": {"name": "r²SCAN", "program": "The DFT code and BoltzTraP2 26.3.1", "known_error": "In our tests on 28 metals, its plasma frequencies missed the measured ones by 13% in the median and were mostly too high, most of all in the magnets Fe and FeSn, at 1.7 and 2.6 times the measured."}, "notes": ["BoltzTraP2 interpolated the bands from 262 irreducible k-points. The sums over the Fermi surface are at 300 K, without spin–orbit coupling. The plasma frequency is Drude's, unscreened. All electrons are taken to have one mean free path λ, which isn't calculated. Correlations that make electrons heavier are left out."], "values": {"plasma_frequency_eV": 2.54, "rms_fermi_velocity_1e5_m_per_s": 3.55, "resistivity_times_mean_free_path_1e-16_ohm_m2": 29.5, "lowest_plasma_frequency_eV": 1.85, "highest_plasma_frequency_eV": 2.95, "resistivity_times_mean_free_path_along_best_axis_1e-16_ohm_m2": 22.1, "resistivity_times_mean_free_path_along_worst_axis_1e-16_ohm_m2": 52.0}, "structure": {"cell": {"a": 11.909, "b": 4.627, "c": 8.937, "beta": 106.56}, "sites": [["La", "2a", 0, 0, 0], ["La", "4i", 0.3724, 0, 0.313], ["Ir", "4i", 0.2987, 0, 0.6214], ["Sn", "4i", 0.095, 0, 0.392], ["Sn", "4i", 0.2948, 0, 0.9206]], "relaxed_in": "r²SCAN", "starting_structure": "a calculated one from the Alexandria database"}, "ground_state": {"method": "r²SCAN", "program": "dft", "energy_above_hull_meV_per_atom": 62, "magnetic_order": "none"}, "notes_on_the_results": {"notes": ["The plasma frequency is 2.95 eV at 10° from [10−1], 2.70 along b and 1.85 at 21° from the normal to the ab plane, with a root mean square of 2.54. On their own k-mesh, these sums have 0.52 states per eV and atom at the Fermi level.", "The resistivity times λ is 22.1 × 10⁻¹⁶ Ω m² at 20° from a, 26.9 along b and 52.0 at 20° from the normal to the ab plane, with a harmonic mean of 29.5."]}, "run_times": {"this_property": ["r²SCAN single point with band energies, 3 runs (9 atoms, 200 k-points): from 12 s (bands at 112 k-points) to 25 s (bands at 320 k-points) on 16 vCPUs (AMD EPYC), summing to 53 s.", "BoltzTraP2, band interpolation and Boltzmann transport, 2 runs (9 atoms, 6 bands): 3 s (112 irreducible k-points) and 3 s (262 irreducible k-points) on 4 vCPUs (AMD EPYC).", "Together these used 15 vCPU-minutes."]}}